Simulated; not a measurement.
{"formula": "Ba2Tb2Cu2Ti2O11", "space_group": "P4/mmm", "property": "band gap and magnetic moments under pressure", "method": {"name": "r²SCAN, from cells of slightly less and more volume with the shape and atoms relaxed, at 0 K", "program": "our DFT code", "known_error": "In our tests of r²SCAN on nine mostly stiff crystals without moments, the gap's dE/d ln V was on average 1.0 eV from the measured one and its dE/dP 7 meV per GPa, though a soft crystal's error per GPa can be many times that, and those tests say nothing of a magnet's slopes; none of those tests used our PAW files with 4f in the core."}, "notes": ["With 4f held in the core, the band edges are those of the other electrons, and the real crystal may have a 4f level between them.", "The remaining notes are on the crystal's structure and ground state.", "Tb is calculated as trivalent, with its 4f electrons held in the core, so their moment and levels are left out. Its PAW file is pslibrary's, regenerated with an added f projector that was set by agreement with VASP.", "Tb's filled 4f level can really lie above the anions' bands, and narrow the gap greatly.", "r²SCAN can choose the wrong magnetic order, or give one to a crystal that really has none."], "caution": "Some of these results are doubtful; see the notes after them.", "values": {"gap_slope_with_pressure_meV_per_GPa": 7.2, "gap_slope_with_log_volume_eV": -0.99, "least_direct_gap_slope_with_log_volume_eV": null, "log_moment_slope_with_log_volume": 0.1, "hydrostatic_bulk_modulus_GPa": 138}, "structure": {"cell": {"a": 3.873, "c": 15.694}, "sites": [["Ba", "2g", 0, 0, 0.2683], ["Tb", "1a", 0, 0, 0], ["Tb", "1b", 0, 0, 0.5], ["Cu", "2h", 0.5, 0.5, 0.3984], ["Ti", "2h", 0.5, 0.5, 0.125], ["O", "1c", 0.5, 0.5, 0], ["O", "2h", 0.5, 0.5, 0.2432], ["O", "4i", 0, 0.5, 0.1103], ["O", "4i", 0, 0.5, 0.4083]], "relaxed_in": "r²SCAN", "starting_structure": "a calculated one from the Materials Project"}, "ground_state": {"method": "r²SCAN", "program": "our DFT code", "energy_above_hull_meV_per_atom": 38, "band_gap_eV": 0.51, "magnetic_order_without_4f_moments": "antiferromagnetic"}, "notes_on_the_results": {"notes": ["With 2% less and more volume (steps of 0.02 in ln V), and the shape and atoms relaxed, in the same magnetic order, the pressure changes by +2.94 and −2.59 GPa, which is a bulk modulus of 138 GPa. Each 1% of volume changes a by 0.20% and c by 0.60%.", "The r²SCAN gap changes by +21 meV when squeezed and by −19 meV when stretched, so dE/d ln V is −0.99 eV and dE/dP is 7.2 meV per GPa.", "The least direct gap changes by +32 meV when squeezed and by −41 meV when stretched. Those make no single slope. The squeezed side alone gives a dE/d ln V of −1.58 eV and the stretched side −2.06, and neither counts as a result.", "The integral of the spin density's size, which is 0.07 μB per atom, changes by −0.26% when squeezed and by +0.13% when stretched, so d ln m/d ln V is 0.10.", "A slope of under 1 eV in the volume is within the method's error, so even its sign is unsure.", "The remaining notes are on the crystal's structure and ground state.", "Without a U, the gap in r²SCAN of a compound with moments on an open d shell can be several times too narrow."]}, "run_times": {"this_property": ["Our DFT code, r²SCAN relaxation in a fixed cell, 5 runs (38 atoms, 100 k-points, spin-polarised): from 73 s (3 steps) to 2.2 min (6 steps) on 16 vCPUs (AMD EPYC), summing to 8.8 min.", "Our DFT code, r²SCAN single point with band energies, 3 runs (38 atoms, 100 k-points, spin-polarised): from 49 s (bands at 23 k-points) to 54 s (bands at 33 k-points) on 16 vCPUs (AMD EPYC), summing to 2.5 min.", "Together these used 3.0 vCPU-hours."]}}